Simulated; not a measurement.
{"formula": "LaIn3", "space_group": "Pm-3m", "property": "relaxed structure and ground state", "method": {"name": "AM05", "program": "VASP 6.6.1", "in_general": "The crystal is relaxed with density functional theory in VASP, a plane-wave PAW code, using AM05, a GGA functional, with spin. DFT starts from a learned potential's guess (PET-MAD or PET-OMat) where that lies near the starting structure, and from the starting structure too where the guess goes far. A few collinear magnetic orders are tried wherever a moment survives, and the relaxation keeps the starting symmetry unless such an order lowers it. All this is at 0 K, for perfectly ordered crystals, without zero-point energy, spin–orbit coupling, a Hubbard U or long-range dispersion forces. VASP gives the energies, forces and stresses, and our own optimiser moves the atoms and the cell, with the stress corrected for the finite cutoff."}, "structure": {"cell": {"a": 4.706}, "sites": [["La", "1a", 0, 0, 0], ["In", "3c", 0, 0.5, 0.5]], "relaxed_in": "AM05", "starting_structure": "a calculated one from the Materials Project", "before_relaxation": {"space_group": "Pm-3m", "cell": {"a": 4.774}, "sites": [["La", "1a", 0, 0, 0], ["In", "3c", 0, 0.5, 0.5]]}}, "values": {"volume_Å3_per_atom": 26.06, "density_g_per_cm3": 7.7, "formation_energy_eV_per_atom": -0.518, "band_gap_eV": 0.0, "magnetic_order": "none"}, "notes_on_the_results": {"notes": ["Relaxed LaIn₃: space group Pm-3m, 4 atoms in the primitive cell, 26.06 Å³ per atom, 7.70 g/cm³", "Neighbours: La has 12 In at 3.33 Å [cuboctahedron]. In has 4 La at 3.33 Å and 8 In at 3.33 Å [cuboctahedron].", "Formation energy: −0.518 eV per atom, from double hcp La (space group P6_3/mmc) and tetragonal In (space group I4/mmm).", "Magnetism: no moments survive from a start with parallel spins.", "Band gap (AM05): none, so it is a metal. The density of states at the Fermi level, averaged over about 0.1 eV, is 0.54 per eV per atom."]}, "run_times": {"this_calculation": ["VASP, AM05 single point (4 atoms, 54 k-points, spin-polarised, light settings): 20 s on 16 vCPUs (Intel Xeon).", "The learned potential PET-OMat, finite-difference Hessian to precondition DFT's relaxation, 2 runs (4 atoms): 6 to 7 s each on 4 vCPUs (Intel Xeon).", "VASP, AM05 relaxation, 2 runs (4 atoms): 37 s (256 k-points, 2 steps) and 79 s (1,024 k-points, 3 steps) on 16 vCPUs (AMD EPYC).", "VASP, AM05 single point with band energies (4 atoms, 500 k-points, bands at 72 k-points): 31 s on 16 vCPUs (AMD EPYC).", "Together these used 45 vCPU-minutes."]}}